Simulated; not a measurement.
{"formula": "LaCu3Fe4O12", "space_group": "Im-3", "property": "altermagnetism and spin splitting", "method": {"name": "r²SCAN+U (U = 2.5 eV on Fe)", "program": "dft", "known_error": "Its classing of a given order agreed with a second analysis for all 137 antiferromagnets in our tests, so it is as sure as the calculated order and structure."}, "notes": ["In the calculated order, spins are opposed in all of the Fe–Fe pairs at 3.71 Å and in none at 5.25 Å. The real crystal's pattern can be another.", "The remaining notes are on the crystal's structure and ground state.", "The measured crystal that matches it was made under high pressure, and may be only metastable at normal pressure.", "In our tests on oxides, the gap in r²SCAN with a U missed measured ones by 0.5 eV on average, and was about as often too wide as too narrow.", "r²SCAN+U can choose the wrong magnetic order, or give one to a crystal that really has none."], "structure": {"cell": {"a": 7.425}, "sites": [["La", "2a", 0, 0, 0], ["Cu", "6b", 0, 0.5, 0.5], ["Fe", "8c", 0.25, 0.25, 0.25], ["O", "24g", 0, 0.1673, 0.313]], "relaxed_in": "r²SCAN+U (U = 2.5 eV on Fe)", "starting_structure": "a measured one from the Crystallography Open Database"}, "values": {"is_altermagnet": false, "largest_spin_moment_within_a_sphere_μB": 3.92, "best_other_order_less_best_altermagnet_meV_per_magnetic_atom": -52}, "measured": ["Measured: ordered moment 4 μB (for Fe, 50 K, neutron powder diffraction)."], "ground_state": {"method": "r²SCAN+U", "program": "dft", "energy_above_hull_meV_per_atom": 0, "magnetic_order": "antiferromagnetic"}, "notes_on_the_results": {"notes": ["It isn't an altermagnet, since a translation takes one spin's atoms to the other's, which makes the two spins' bands the same at every k-point. Of the orders that were searched, the best altermagnet lies 52 meV per Fe higher. That compares the best order of each sort on the structure and k-points of the search's rougher runs, and so leaves out what each gains by relaxing."]}}